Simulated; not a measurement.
{"formula": "KYMo2O8", "space_group": "P-3m1", "property": "band gap", "method": {"name": "HSE06, without phonons or spin–orbit coupling, but for the values that name the coupling", "program": "dft"}, "values": {"band_gap_eV": 5.55, "gap_type": "indirect, but nearly direct", "valence_top_at": "M", "conduction_bottom_at": "Γ", "least_direct_gap_eV": 5.56, "least_direct_gap_at": "Γ", "band_gap_with_spin_orbit_eV": 5.53}, "structure": {"cell": {"a": 5.942, "c": 7.359}, "sites": [["K", "1a", 0, 0, 0], ["Y", "1b", 0, 0, 0.5], ["Mo", "2d", "1/3", "2/3", 0.2302], ["O", "2d", "1/3", "2/3", -0.0035], ["O", "6i", 0.1696, 0.8304, 0.3088]], "relaxed_in": "r²SCAN", "starting_structure": "a calculated one from the Alexandria database"}, "ground_state": {"method": "r²SCAN", "program": "dft", "energy_above_hull_meV_per_atom": 34, "band_gap_eV": 4.48, "magnetic_order": "none"}, "notes_on_the_results": {"notes": ["The gap with spin–orbit coupling is HSE06's, less the 0.02 eV that the coupling takes from the gap in r²SCAN on this structure.", "The remaining notes are on the crystal's structure and ground state.", "The crystal lies 34 meV per atom above another structure of this formula, one from the Materials Project in space group Pbcn."], "on_the_method": {"known_error": "In our tests on 35 oxides of early transition metals to which it gave over 4 eV, HSE06's gap was always wider than the measured one, mostly an edge of absorption, by 1.0 eV on average."}}, "run_times": {"this_property": ["HSE06 single point with band energies (12 atoms, 36 k-points, bands at 3 k-points): 23 s on 16 vCPUs (Intel Xeon).", "r²SCAN+SOC single point with band energies (12 atoms, 48 k-points, with a search for the band edges over many further k-points): 5 s on 16 vCPUs (Intel Xeon).", "Together these used 7.5 vCPU-minutes.", "Of these, the runs added for a study of the band edges with spin–orbit coupling (methods run: r²SCAN+SOC) used 80 vCPU-seconds.", "A calculation may also rest on runs that weren't added for it."]}}